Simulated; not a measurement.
{"formula": "CaMg30CrO32", "space_group": "P4/mmm", "property": "orbital make-up of the electronic states", "method": {"name": "r²SCAN+U (U = 1 eV on Cr), with Löwdin's projections of the states", "program": "our DFT code", "known_error": "In our tests on eleven compounds of Cr to Ni, VASP's U, which acts on other orbitals than our DFT code's, gave the d states 1 to 9 points more of the valence edge, in one made the lowest empty state another band's, and moved the d states' centre up by up to 0.4 eV and the anion's p down by up to 0.6 in the five where those were compared, while another choice of orbitals often changes a share by 10 to 60% of itself."}, "notes": ["Our DFT code projects the states on free atoms' orbitals, made orthogonal by Löwdin's method, and our own script averages over energy, so counts and shares are approximate.", "A shell's centre is the mean energy of the middle 80% of its filled states, over all its element's atoms, and its marks are the means around their 10% and 90% points. Its count includes its share of the bonds, so a formally empty shell has one too.", "What a shell has below the lowest energy that is counted, as in the 2s bands of N, O and F, is left out, so its count can be short.", "Energies are from the valence-band top, and states are counted down to −12 eV. A shell may have gaps between its marks, so its centre is a mean and needn't be a level. Weight in a distant band can pull a mark far out, and the centre too.", "The U lowers the filled states of the shell that it acts on and raises the empty ones, so these figures depend on its size.", "The shares of the highest filled and the lowest empty state are means over any states that are degenerate with them. Those within 0.3 eV can differ, since a flatter band nearby can outweigh that state.", "The rest of the states lies in shells that aren't named, such as most elements' outer s, or in no orbital, as between the atoms. Most metals' empty p shells aren't projected on, so their neighbours' counts and shares take in part of that weight.", "The empty d shell of Ca is projected on for the shares, and not for the counts.", "The d shell of Ca is wide enough to take in part of the neighbours' states, so its weight in the filled states can be too high.", "The remaining notes are on the crystal's structure and ground state.", "In our tests on oxides, the gap in r²SCAN with a U missed measured ones by 0.5 eV on average, and was about as often too wide as too narrow.", "r²SCAN+U can choose the wrong magnetic order, or give one to a crystal that really has none."], "caution": "The crystal's structure or ground state is in some doubt; see the notes after the results.", "structure": {"cell": {"a": 8.445, "c": 8.523}, "sites": [["Ca", "1a", 0, 0, 0], ["Mg", "1b", 0, 0, 0.5], ["Mg", "1d", 0.5, 0.5, 0.5], ["Mg", "2e", 0, 0.5, 0.5], ["Mg", "2f", 0, 0.5, 0], ["Mg", "4j", 0.2525, 0.2525, 0], ["Mg", "4k", 0.2502, 0.2502, 0.5], ["Mg", "8s", 0.2532, 0, 0.2533], ["Mg", "8t", 0.2512, 0.5, 0.2526], ["Cr", "1c", 0.5, 0.5, 0], ["O", "2g", 0, 0, 0.2622], ["O", "2h", 0.5, 0.5, 0.2661], ["O", "4i", 0, 0.5, 0.2515], ["O", "4l", 0.2628, 0, 0], ["O", "4m", 0.2516, 0, 0.5], ["O", "4n", 0.2521, 0.5, 0], ["O", "4o", 0.2476, 0.5, 0.5], ["O", "8r", 0.25, 0.25, 0.2495]], "relaxed_in": "r²SCAN+U (U = 1 eV on Cr)", "starting_structure": "a calculated one from the Materials Project"}, "values": {"filled_shells": {"Cr 3d": {"electrons_per_atom": 4.5, "centre_eV": -2.7, "lower_mark_eV": -6.8, "upper_mark_eV": -0.2}, "O 2p": {"electrons_per_atom": 5.5, "centre_eV": -5.63, "lower_mark_eV": -7.5, "upper_mark_eV": -4.4}}, "shares_within_0.3_eV_of_the_valence_band_top_percent": {"Cr 3d": 71, "O 2p": 22, "the rest": 7}, "shares_within_0.3_eV_of_the_conduction_band_bottom_percent": {"Cr 3d": 71, "O 2p": 16, "the rest": 13}, "shares_of_the_highest_filled_state_percent": {"Cr 3d": 71, "O 2p": 23, "the rest": 6}, "shares_of_the_lowest_empty_state_percent": {"Cr 3d": 74, "O 2p": 16, "the rest": 10}, "other_spins_edge_below_the_valence_band_top_eV": 3.82, "other_spins_edge_above_the_conduction_band_bottom_eV": 0.09, "top_and_bottom_have_opposite_spins": false}, "ground_state": {"method": "r²SCAN+U", "program": "our DFT code", "energy_above_hull_meV_per_atom": 35, "magnetic_order": "ferromagnetic", "kind_of_order_is_decided_in_this_method": false}, "notes_on_the_results": {"notes": ["The remaining notes are on the crystal's structure and ground state.", "The lowest calculated mixture of competing phases rests on the fitted energy of Cr, with which that metal's compounds are usually off by 0.1 eV for each of its atoms, and seldom by over 0.3. Alloys and other metal-rich compounds of Cr are left out in r²SCAN+U, and one of them might lower the mixture.", "The magnetic order is undecided, since the lowest states are too close to rank with confidence. The spins lie 8.4 Å or more apart and hardly couple, so they would be paramagnetic at all but the lowest temperatures.", "The electrons with a U may settle in several states, and this is the lowest that a search found in this cell."]}, "run_times": {"this_property": ["Our DFT code, r²SCAN+U single point with density of states, 2 runs (64 atoms, 3×3×3 k-mesh, 7×7×7 k-mesh for the density of states, spin-polarised): 2.5 to 3.2 min each on 16 vCPUs (Intel Xeon).", "Of these, the runs added for the analysis of the shells (methods run: r²SCAN+U) used 51 vCPU-minutes.", "Of these, the runs added for the analysis of the band edges (methods run: r²SCAN+U) used 41 vCPU-minutes.", "A calculation may also rest on runs that weren't added for it."]}}